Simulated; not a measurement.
{"formula": "FePdAs6", "space_group": "C2/m", "property": "band gap", "method": {"name": "HSE06, without phonons or spin–orbit coupling", "program": "dft", "known_error": "In our tests HSE06 closed several narrow gaps, of up to 0.3 eV, and an optical one of 0.75 eV. A zero can also be false where the real crystal has a lower symmetry."}, "caution": "The crystal's structure or ground state is in some doubt; see the notes after the results.", "structure": {"cell": {"a": 11.837, "b": 8.388, "c": 8.413, "beta": 134.7}, "sites": [["Fe", "4e", 0.25, 0.25, 0], ["Pd", "4f", 0.25, 0.25, 0.5], ["As", "4i", 0.1423, 0, 0.2852], ["As", "4i", 0.1658, 0, 0.0143], ["As", "8j", 0.0112, 0.352, 0.8579], ["As", "8j", 0.1471, 0.154, 0.6592]], "relaxed_in": "r²SCAN", "starting_structure": "a calculated one from the Alexandria database"}, "values": {"band_gap_eV": 0.0}, "ground_state": {"method": "r²SCAN", "program": "dft", "energy_above_hull_meV_per_atom": 0, "band_gap_eV": 0.0, "magnetic_order": "none"}, "notes_on_the_results": {"notes": ["The valence and conduction bands overlap, by at least 0.07 eV.", "The remaining notes are on the crystal's structure and ground state.", "The ground state's bands, in r²SCAN, touch or overlap only slightly, and that functional can close a real gap."]}, "run_times": {"this_property": ["HSE06 single point with band energies (16 atoms, 60 k-points, bands at 7 k-points): 76 s on 16 vCPUs (Intel Xeon)."]}}